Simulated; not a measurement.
{"formula": "La2Ti2O7", "space_group": "P2_1", "property": "point defect", "of": {"defect": "La on Ti's site", "site": ["Ti", "2a", 0.4726, 0.0858, 0.379]}, "method": {"name": "r²SCAN supercell at one k-point, searched from several starting structures in PBEsol, relaxed in VASP, given its energies by single points in our DFT code, corrected for its size, and set against HSE06's band edges, with VASP's changes of energy in a larger supercell of 176 atoms", "program": "VASP 6.6.1 for the supercells' structures, with our DFT code for their energies, our DFT code for the band edges and the permittivity, and pydefect 0.10.1 for the correction", "known_error": "This sort of defect wasn't checked systematically, but donors' levels deeper than 0.1 eV were 0.4 eV from measured ones on average, and anion vacancies' 0.6 eV; formation energies were 0.5 eV off for Schottky and Frenkel pairs, nearly all in halides, and a like calculation of neutral oxygen vacancies was 0.8 eV off; those tests had no larger supercell. All those tests but the oxygen vacancies' had VASP's energies for the supercells, and not our DFT code's. The cells weren't relaxed again in our DFT code, which would usually change the energies only slightly. A capture's relaxation and emission peak are more sensitive to that."}, "notes": ["The remaining notes are on the crystal's structure and ground state.", "In a wide-gap oxide of Ti, V, Nb, Ta, Mo or W, the gap in r²SCAN is typically 0 to 15% below the measured edge of absorption, by our tests."], "caution": "Some of these results are doubtful; see the notes after them.", "structure": {"cell": {"a": 7.784, "b": 5.564, "c": 13.078, "beta": 98.57}, "sites": [["La", "2a", 0.1474, 0, 0.0819], ["La", "2a", 0.2267, 0.5906, 0.4026], ["La", "2a", 0.2792, 0.0963, 0.6148], ["La", "2a", 0.3505, 0.5429, 0.8894], ["Ti", "2a", 0.0318, 0.5845, 0.6193], ["Ti", "2a", 0.0775, 0.0533, 0.8225], ["Ti", "2a", 0.4168, 0.5491, 0.1741], ["Ti", "2a", 0.4726, 0.0858, 0.379], ["O", "2a", 0.0334, 0.3308, 0.5178], ["O", "2a", 0.0297, 0.8959, 0.686], ["O", "2a", 0.0864, 0.7929, 0.9076], ["O", "2a", 0.1033, 0.3861, 0.7266], ["O", "2a", 0.1216, 0.2734, 0.9303], ["O", "2a", 0.1741, 0.6319, 0.1952], ["O", "2a", 0.2233, 0.0508, 0.3924], ["O", "2a", 0.2733, 0.6612, 0.5932], ["O", "2a", 0.3274, 0.0217, 0.8084], ["O", "2a", 0.3834, 0.2782, 0.1028], ["O", "2a", 0.4033, 0.7633, 0.0611], ["O", "2a", 0.4381, 0.4001, 0.3154], ["O", "2a", 0.476, 0.3302, 0.5197], ["O", "2a", 0.4897, 0.8919, 0.2704]], "relaxed_in": "r²SCAN", "starting_structure": "a measured one from the Crystallography Open Database"}, "values": {"host_band_gap_eV": 4.48, "stable_charges": [3, 1, -1], "further_charges_may_be_stable": true, "transition_levels": [{"charges": "+3/+1", "above_valence_band_eV": 0.75, "below_conduction_band_eV": 3.74}, {"charges": "+1/-1", "above_valence_band_eV": 1.6, "below_conduction_band_eV": 2.88}], "formation_energy_with_fermi_level_at_valence_band_top_eV": {"+3": -0.74, "+1": 0.76, "0": 2.63, "-1": 3.96}, "formation_energy_with_fermi_level_in_mid_gap_eV": 1.72, "growth_for_these_energies": {"favours_the_defect": "most", "chemical_potentials_from_elements_at_0_K_eV": {"La": -7.76, "Ti": -8.41}, "in_equilibrium_with": ["O₂ gas at 1000 K and 1 bar", "solid La₂TiO₅ from the Materials Project"]}, "opposite_growth": {"chemical_potentials_from_elements_at_0_K_eV": {"La": -3.76, "Ti": -1.74}, "in_equilibrium_with": ["solid La₂Ti₄O₁₁ (structure by analogy)", "solid LaTi₂O₅ (structure by analogy)"], "adds_to_formation_energy_eV": 2.67}, "capture_of_a_carrier": {"charge_before": 0, "captures": "electron", "zero_phonon_line_eV": 3.15, "relaxation_energy_eV": 1.48, "mean_phonon_energy_meV": 64, "huang_rhys_factor": 23.1, "classical_barrier_to_nonradiative_capture_eV": 0.47, "emission_peak_if_radiative_eV": 1.67, "emission_width_at_300_K_eV": 0.79}}, "ground_state": {"method": "r²SCAN", "program": "our DFT code", "energy_above_hull_meV_per_atom": 0, "magnetic_order": "none"}, "notes_on_the_results": {"notes": ["Charges from +3 to −1 were calculated, in a supercell of 88 atoms whose images lie 9.6 Å apart. There, at one mean-value k-point, away from Γ, VASP relaxed 116 defect structures with PBEsol, and then, with r²SCAN, the best at each charge that the defect held. A relaxation stops, often at its first step in the second functional, once it is predicted to gain under 4 meV more in the first or 8 meV in the second, and that gain is counted. One that runs out of steps may have up to 50 meV left. The size correction (after Kumagai and Oba) uses a static permittivity of 39 to 93 by axis. Each of three sites of Ti had its own search through the charges. The numbers here are for the site Ti4, on which the defect costs least in r²SCAN, to within 0.05 eV, at a charge of +1. Of the four sites that Ti has, only three were calculated.", "Aligned by the mean electrostatic potential, HSE06's valence-band top lies 0.69 eV below r²SCAN's, and its conduction-band bottom 0.50 eV above r²SCAN's, whose gap is 3.30 eV with the supercell's settings. Unless it is said below, a deep level stays put while those edges move, so its depth changes by that edge's shift.", "The formation energies and levels are from single points in our DFT code with r²SCAN, at the same k-point, on the structures that VASP relaxed: the perfect cell's and the defect's at charges of +3, +1, 0 and −1, and also as the trapped hole distorts it. The elements' energies are our DFT code's too, as the chemical potentials are. The structures, the spins, the orbitals that decide which states count, the changes in the larger supercell and the relaxation that follows a capture are VASP's. So are r²SCAN's own gap and band edges above, and the energy by which the perfect crystal traps a carrier, which therefore compares only roughly with the energies here. Any other structure's energy is VASP's, plus the two codes' difference at the nearest of those charges.", "With r²SCAN, VASP also relaxed the states that are stable or nearly so in a larger supercell, of 176 atoms whose images lie 13.6 Å apart, and corrected them likewise. That changed their energies by +0.04 eV at +3, −0.03 eV at +1, −0.04 eV at 0, −0.04 eV at 0 with the hole trapped and 0.00 eV at −1. The results include those changes, while the structures, the relaxation that follows a capture and any other state's energy are the first cell's. Counting from the valence-band top, the first cell alone gave (+3/+1) unsettled at 0.79 eV; (+1/−1) at 1.58 eV.", "The level (+3/+1) is where those two charges cross, but the charge +2 may be stable between them, since its electron might trap itself in so polar a crystal, and no distortion that would trap it was calculated. The charge of +1 may not be stable at all, since the state at a charge of +2 may lie lower. The level (+1/−1) takes more than one electron at once (negative U), and there the charge 0 lies 0.27 eV higher.", "At a charge of −1, it has 7 O at 2.24 to 2.71 Å, where Ti had 6 O at 1.80 to 2.28 Å, and lies 0.5 Å off the site, and one O atom has moved 0.8 Å away from the defect's site. At a charge of +1, it has 7 O at 2.24 to 2.71 Å, where Ti had 6 O at 1.80 to 2.28 Å, and lies 0.5 Å off the site, and one O atom has moved 1.1 Å away from the defect's site, and two O have formed a bond of 1.48 Å. At a charge of +3, it has 6 O at 2.20 to 2.47 Å, where Ti had 5 O at 1.80 to 2.00 Å, and lies 0.9 Å off the site, and 2 O atoms have moved 1.0 to 1.2 Å off their sites, and two O have formed a bond of 1.47 Å.", "At a charge of 0 the defect can capture an electron from the conduction-band bottom, which frees 3.15 eV. The atoms then move, by 3.2 amu^½ Å in mass-weighted distance, and give 1.48 eV to phonons, so the emission peaks at 1.67 eV. Of that relaxation, 0.26 eV is the correction for the cell's size, mostly for the ions' polarisation beyond it. The motion and its forces are only those within the cell. By the forces that set off that motion, the phonons' mean energy is 64 meV, and so the Huang–Rhys factor is 23. That makes the band 0.73 eV wide at half its height in the cold, and 0.79 eV at 300 K. The two states' parabolas cross 0.47 eV up, which is the classical barrier to capture without light. Any error in HSE06's gap passes into these energies. This capture is at the level (0/−1), 1.33 eV above the valence-band top and 3.15 eV below the conduction-band bottom. That isn't among the levels above, since the state at a charge of 0 misses being stable by 0.27 eV where it comes nearest. In that state, with one unpaired electron and 83% of the atoms' spin on two O, it has 7 O at 2.23 to 2.71 Å, where Ti had 6 O at 1.80 to 2.28 Å, and lies 0.5 Å off the site, and one O atom has moved 0.9 Å away from the defect's site. Stiff modes rule the phonons' mean energy, so the Huang–Rhys factor is a lower bound. The electron is taken from its band's edge, though by this method it first traps itself in this crystal, by 0.32 eV, which would lower the zero-phonon line by as much. In our tests in GaN, this method's emission peaks were 0.15 to 0.9 eV too low.", "At a charge of +1 at least one starting structure didn't settle, or rearranged the whole cell, and is left out. Where La has a partly filled d or f shell, its levels are less sure, since r²SCAN misplaces such a shell.", "The levels on the other sites are only for information, and are from r²SCAN's energies in the first supercell, counted from HSE06's valence-band top. On Ti1 it costs 0.51 eV more in mid-gap, and has (+3/+1) at 0.80 eV; (+1/−1) at 1.67 eV. On Ti3 it costs 1.18 eV more in mid-gap, and has (+1/−1) at 1.56 eV.", "These further numbers aren't settled. With a calculated band mass of 1.6 free-electron masses, a hydrogen-like model would bind the electron at a charge of +2 by roughly 0.059 eV.", "O₂ is taken as no richer than at 1000 K and 1 bar, and all else is at 0 K. With the Fermi level less than 0.25 eV above the valence-band top, or less than 0.52 eV below the conduction-band bottom, its energy is below zero, so it would form until it had pushed the Fermi level back. The supercell's shape and volume were held, and the strain around this La reaches its images, so the formation energies may be too high or too low.", "By this method, the last hole at a charge of +3 is bound hardly more deeply, if at all, than one that traps itself in the perfect crystal, which gains 0.61 eV with its self-interaction avoided. So it may belong or pass to the host, and that charge may not be stable. This La has no valence electron left to give once the defect's charge is −1, so at +1 and +3 the further holes are on the host's atoms. Only the nearest neighbours are listed, so longer bonds may be left out. An element's sites are numbered in the order in which the structure lists them. In such a compound of Ti, HSE06's gap may be too wide as well as too narrow, and the levels' depths err with it. The edges' error also passes into the formation energies of charged states, and of those with a shallow or localised carrier."]}, "run_times": {"this_property": ["Our DFT code, r²SCAN single point, 7 runs: from 24 s (88 atoms, 1 k-point) to 61 s (88 atoms, 1 k-point, spin-polarised) on 4 vCPUs (Intel Xeon), summing to 4.4 min.", "Our DFT code, HSE06 single point with band energies (44 atoms, 12 k-points, bands at 7 k-points): 14 min on 16 vCPUs (AMD EPYC).", "Our DFT code, r²SCAN single point with band energies, 2 runs (44 atoms, 36 k-points): 53 s (bands at 4 k-points) and 3.6 min (bands at 12 k-points) on 4 vCPUs.", "Our DFT code, r²SCAN DFPT Γ-point phonons, permittivity and Born charges with their ground state (44 atoms, 18 k-points, further k-points of its own for the field's response): 3.8 min on 16 vCPUs (AMD EPYC).", "Our DFT code, r²SCAN DFPT Γ-point phonons with their ground state (44 atoms, 72 k-points): 27 min on 16 vCPUs (AMD EPYC).", "pydefect, finite-size charge corrections, 143 runs: 1 to 5 s each on 4 vCPUs, summing to 5.8 min.", "Its runs, timed or not, include those on the perfect crystal, and any on an element, but not those behind its hull of competing phases."]}}